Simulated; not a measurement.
{"formula": "Sc12Ni6Si", "space_group": "Im-3", "property": "orbital make-up of the electronic states", "method": {"name": "r²SCAN, with Löwdin's projections of the states", "program": "our DFT code", "known_error": "In our tests on 61 crystals, our DFT code and VASP agreed within 0.05 eV on a centre and 1 point on a share nine times in ten, but another choice of orbitals often changes a share by 10 to 60% of itself, and typically moves a centre by 0.1 eV, or by 0.3 for an early metal's d and 0.7 for a metal's p."}, "notes": ["Our DFT code projects the states on free atoms' orbitals, made orthogonal by Löwdin's method, and our own script averages over energy, so counts and shares are approximate.", "A shell's centre is the mean energy of the middle 80% of its filled states, over all its element's atoms, and its marks are the means around their 10% and 90% points. Its count includes its share of the bonds, so a formally empty shell has one too.", "Energies are from the Fermi level, and states are counted down to −12 eV, or −17 for Sc 3d and Si 3p. A shell may have gaps between its marks, so its centre is a mean and needn't be a level. Weight in a distant band can pull a mark far out, and the centre too.", "Densities of states are of both spins, and are converged to about 5%, except beside narrow peaks and in dips. Those at the Fermi level are averaged over about 0.1 eV, so beside a steep edge they take in its tail.", "The rest of the states lies in shells that aren't named, such as most elements' outer s, or in no orbital, as between the atoms. Most metals' empty p shells aren't projected on, so their neighbours' counts and shares take in part of that weight.", "The d shell of Sc is wide enough to take in part of the neighbours' states, so its weight in the filled states and at the Fermi level can be too high."], "caution": "The crystal's structure or ground state is in some doubt; see the notes after the results.", "structure": {"cell": {"a": 8.93}, "sites": [["Sc", "24g", 0, 0.1867, 0.2965], ["Ni", "12e", 0.1328, 0, 0.5], ["Si", "2a", 0, 0, 0]], "relaxed_in": "r²SCAN", "starting_structure": "a calculated one from the Alexandria database"}, "values": {"filled_shells": {"Sc 3d": {"electrons_per_atom": 1.9, "centre_eV": -1.5, "lower_mark_eV": -3.3, "upper_mark_eV": -0.1}, "Ni 3d": {"electrons_per_atom": 8.9, "centre_eV": -2.21, "lower_mark_eV": -3.0, "upper_mark_eV": -1.3}, "Si 3p": {"electrons_per_atom": 3.6, "centre_eV": -2.42, "lower_mark_eV": -3.7, "upper_mark_eV": -1.0}}, "states_at_the_fermi_level_per_eV_per_atom": 1.17, "mean_states_per_eV_per_atom_in_ranges_from_the_fermi_level": {"−1.5 to 0 eV": 0.82, "−0.3 to 0 eV": 1.15, "0 to 0.3 eV": 0.6, "0 to 1.5 eV": 1.02}, "shares_at_the_fermi_level_percent": {"Sc 3d": 69, "Ni 3d": 12, "Si 3p": 1, "the rest": 17}, "states_at_the_fermi_level_per_eV_per_atom_of_its_element": {"Sc 3d": 1.29, "Ni 3d": 0.45, "Si 3p": 0.25}}, "ground_state": {"method": "r²SCAN", "program": "our DFT code", "energy_above_hull_meV_per_atom": 35, "magnetic_order": "ferromagnetic", "kind_of_order_is_decided_in_this_method": false}, "notes_on_the_results": {"notes": ["Within 1.5 eV of the Fermi level the density of states, per eV and atom and averaged over about 0.1 eV, is highest (1.70) at +0.90 eV. Within 1.5 eV of the Fermi level it is lowest (0.22) at +0.35 eV.", "The remaining notes are on the crystal's structure and ground state.", "DFT often gives a metal weak moments that the real one lacks, so this one's may not be real."]}, "run_times": {"this_property": ["Our DFT code, r²SCAN single point with density of states, 2 runs (19 atoms, 11×11×11 k-mesh for the density of states, spin-polarised): 80 s (6×6×6 k-mesh) and 1.8 min (9×9×9 k-mesh) on 16 vCPUs (AMD EPYC)."]}}